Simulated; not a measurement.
{"film": "amorphous In–Ga–Zn oxide (In:Ga:Zn = 3:2:1)", "defect": "a proton", "series": "Protons in whole cells of amorphous In–Ga–Zn oxides, from film to film", "method": "Plane-wave PAW DFT in our DFT code, at the one k-point (¼, ¼, ¼) and at the film's own fixed lattice. r²SCAN found the structures, with the middle of a smooth cutoff at 330 eV in the searches and then at 540 eV. HSE06, DD-PBE0 and HISS are single points at those structures, at 510 eV. DD-PBE0 has 1/ε∞ = 0.267 of exact exchange, by the film's calculated ε∞, and HISS is a double range-separated hybrid. An even number of electrons was relaxed without spin, and then tested for a lower magnetic state in r²SCAN, but not in the hybrids. \"HSE06, relaxed\" has each structure converged again in HSE06. The search alone was at the k-point (½, ½, ½). A site is named by the metals about its O in the perfect film. The proton was relaxed from three starts on every O, and from more on the lower ones, with no anneal of the film. The hydride was relaxed in holes throughout the cell, and again about the lowest. A minimum or a hop wasn't kept if its atoms that move over 0.5 Å are 20 or more, and form a chain across the cell, and so join their own images. A glass can relax for good when it's disturbed. So at low or limiting minima the defect was undone and the film relaxed, and any gain of over 0.05 eV was added back there, and at each minimum that is nearer to that film than to the first. That test can miss a gain, so a low site may still owe some of its depth to one. It can also find a gain that a form hadn't taken, which puts that form too high. H⁻ was also searched at a few single sites of the same cell, at (¼, ¼, ¼) and with its hops. The lowest of those forms count too where, after tests for a chain and for a gain, they lie clearly under the others in r²SCAN or in a hybrid's single point. At −1, H was also searched throughout the cell as a hydroxyl beside two electrons that metals trap, mostly by drawing two metals together as the O between them made way. That search was at (¼, ¼, ¼), and passed over any form whose undoing left the glass itself lower. Each such form has its own correction for images. It had no hops, so how fast it arises is unknown. The table's energies are r²SCAN single points at 540 eV on the search's structures. An O's lowest minimum may also be one that the search for hops came upon, and the low sites were searched hardest. The cell's lowest were relaxed again at 540 eV. A linear fit of ours, of the hybrids' energies to interatomic distances, then picked any further minima of charge +1 that a hybrid might put under the lowest, and up to three of those were converged too. One was passed over if it lay in another relaxed film, or if its own or a neighbour's undoing showed a gain in r²SCAN, or by that fit one of over half its depth in a hybrid. No value is the fit's. A formation energy has the Fermi level at the same method's conduction edge, with the atoms at rest, counts O from ½O₂ and H from ½H₂, and has Kumagai and Oba's correction for a charge's images, as the mean over the cell's converged structures at that charge. The level is the Fermi level at which the lowest forms that were found at the two charges tie, wherever they lie in the cell. It's counted from that edge, so one in the gap is negative. Lengths, charges and harmonic wavenumbers are r²SCAN's. In, Ga and Zn count as bonded to O within 2.65, 2.35 and 2.5 Å, and to H within 2.45, 2.2 and 2.25. A bond to O is broken or made if it passes that by 0.15 Å on both sides.", "film's_making": "The film is modelled by 8 cubic, periodic and stoichiometric cells of 174 atoms, with no surface and no hydrogen of their own. A learned potential cooled each from a melt, at 10 K/ps from 1,900 to 700 K, at no pressure. r²SCAN relaxed the cells to zero pressure, though a cube keeps a shear stress of about 1 GPa, and aged them: it put a vacancy (neutral, and +2) or a proton at each O, or a hydride beside each metal atom, relaxed, undid that and relaxed again, and kept any form that was over 0.04 eV lower with no O–O or metal–metal bond. A wider search can still find lower ones. A sputtered or ALD film isn't made so, and its structure may differ.", "known_errors": "In six cells of different compositions, r²SCAN's search for the proton went on with more starts at every O and about 70% more hops, which lowered the lowest site in one, by 0.06 eV. An anneal by a learned potential, of 32 ps at up to 900 K, then led to a deeper site in two, by 0.12 and 0.18 eV (9 and 15% of the long-range barrier), or in all six, by up to 0.5, if changes that span the cell count. None of those cells was of lowered density. Some of a site's depth in a hybrid may be a gain of the film's that r²SCAN lacks. The remaining tests were of defects at single sites in such films. Forms in five compositions were relaxed again in cells eight times as large, in r²SCAN at the lower cutoff and with no new search. Some bare vacancies then gave their electrons to the band, and fell by 0.4 to 1.5 eV (30% of r²SCAN's gap or more), so the small cell can hold forms that a film wouldn't. They were all three neutral ones whose filled level lay within 0.3 eV of the conduction edge, three of 13 from there to 0.7, and seven of nine at +1 within 0.6, but none of 13 deeper forms. With electrons kept at the defect, 39 levels moved by 0.05 eV (root mean square; 4% of that gap), and 81 formation energies by 0.06, but 20 others, in which more than five atoms move over 0.5 Å, by 0.18 (15%). At the same structures, 16 r²SCAN levels differed in VASP by 0.04 eV, and 40 formation energies by 0.07 (root mean squares; 3 and 5% of the gap). From each method's conduction edge, 29 levels lay on average 0.57 eV higher in r²SCAN than in the RPA with G₀W₀'s edge, and 0.40 higher in HSE06 (19 and 14% of G₀W₀'s gap). DD-PBE0's and HISS's differed from the RPA's by 2 and 5% of it (root mean squares), though their gaps are 17% wider. Those tests were made before the hydroxyl was searched at −1. With about twice the starts its energy stayed within 0.05 eV at 17 of 24 sites, fell at six, by up to 0.3 eV (about 25% of r²SCAN's gap), and rose at one, by 0.4. A site then also starts from the whole cell's other minima, which lowered about one in eight, by a median of 0.3 eV and up to 1.2. Others may be missed by as much. In cells eight times as large, 20 forms with two electrons trapped beside one H were relaxed again too. Five of the nine whose filled level lay over r²SCAN's conduction edge or within 0.3 eV of it gave them to the band, but none of 11 deeper ones. With their electrons kept, their levels moved by 0.05 eV (root mean square; 3% of r²SCAN's gap). With the hydroxyl, 13 r²SCAN levels differed in VASP by 0.02 eV (2% of the gap), and 11 lay on average 0.57 eV over the RPA's, HSE06's 0.36 over, DD-PBE0's 0.04 under and HISS's 0.06 over (19, 12, 1 and 2% of G₀W₀'s gap). The correction for images puts its whole charge at the H, which by a model of two point charges lowers its level by about 0.02 eV.", "lab_check": "We found no measured thermodynamic level or formation energy of this defect in an amorphous film, so those and their trends with composition are unchecked. r²SCAN and HSE06 make H a shallow donor in crystalline ZnO, In₂O₃ and β-Ga₂O₃, as H or muonium is observed to be, while DD-PBE0 and HISS put its (+1/−1) level 0.3 eV under β-Ga₂O₃'s conduction edge. In dense amorphous InGaZnO₄ each method makes the lowest H⁺ stabler than the lowest H⁻ up to the conduction edge, in all eight cells, and in HSE06 no neutral atom was stable at any of 58 sites, as measured carriers and muons imply. A hydroxyl beside two trapped electrons, which was searched after that check, is stabler than the cell's lowest H⁺ at the edge in one of them in DD-PBE0 and HISS, and in none in r²SCAN or HSE06. With no bar set, H⁻'s filled level there (at the 50 or so sites where it stood out from the valence band) was on average 27% shallower in HSE06 than a measured state that grows with H but may be OH's, and 3 to 6% deeper in HISS and DD-PBE0. Five of hydrogen's harmonic wavenumbers in crystalline ZnO and In₂O₃ were 5.3% from measured ones in r²SCAN (root mean square, with the stretches' anharmonicity taken out), which just misses our bar of 5%. HSE06's gap of amorphous InGaZnO₄ is 21% under measured ones, and DD-PBE0's and HISS's are 8 to 9% over.", "cell": {"name": "cell 7", "atoms": "In36 Ga24 Zn12 O102", "side_Å": 13.07, "film's_density_g/cm³": 6.15, "defects_per_cm³": "4e+20"}, "table_in_r²SCAN": {"columns": "the O and its metals; and at its lowest minimum, H's distances to that O and to the next in Å, the furthest move of an atom of the film in Å, and the energy. Energies are in eV, over the table's lowest.", "rows": ["72 InGa2 0.990 2.00 0.5 1.08", "73 In2Ga 0.976 1.91 0.3 0.87", "74 InGa2Zn 0.992 1.81 1.2 0.84", "75 In3Ga 0.972 1.85 0.7 0.92", "76 In3 0.996 1.75 0.6 0.69", "77 In2Ga 1.053 1.48 0.5 1.16", "78 InGaZn 0.982 1.85 0.4 0.66", "79 In2Ga 0.982 1.97 0.4 1.35", "80 In2Ga2 1.018 1.53 1.1 1.28", "81 InGa2 0.987 1.88 0.5 0.63", "82 In2Ga 1.010 1.65 0.6 0.84", "83 In2Ga 0.979 2.30 0.5 1.26", "84 In4 0.978 2.31 0.8 1.14", "85 In2Ga2 0.997 1.93 0.5 1.10", "86 InGaZn 0.988 1.67 0.9 0.88", "87 In2GaZn 0.979 2.04 0.9 1.88", "88 In4 0.998 1.75 1.0 1.30", "89 In4 0.985 1.88 0.9 0.87", "90 In2GaZn 0.978 2.33 1.2 0.85", "91 In2Ga 0.974 1.93 0.2 0.22", "92 InGaZn 0.980 1.90 0.3 0.94", "93 In2Ga2 0.975 1.99 0.4 1.70", "94 In2Zn 0.971 2.51 0.7 0.94", "95 In2GaZn 1.006 1.65 0.5 1.51", "96 InGaZn 1.034 1.60 0.6 1.12", "97 In2Ga2 1.003 1.71 0.4 1.04", "98 In3Ga 0.976 2.08 0.6 1.08", "99 In2Ga 0.995 1.76 1.1 0.16", "100 In4 1.028 1.54 0.6 1.35", "101 In2Zn2 0.994 1.85 0.8 1.25", "102 In3Ga 0.984 2.09 0.5 0.64", "103 InGa2 0.994 1.77 0.6 1.25", "104 InGa2 0.978 2.36 0.2 1.25", "105 Ga2Zn 1.047 1.54 0.6 1.03", "106 Ga2Zn 0.978 2.13 0.6 0.66", "107 In3Ga 0.981 1.83 0.7 1.18", "108 InGaZn 0.984 2.22 0.4 1.18", "109 In2GaZn 1.008 1.60 0.8 1.67", "110 In2Ga 0.986 1.94 1.0 0.61", "111 In2Ga 1.007 1.64 0.3 0.18", "112 Ga2Zn 0.992 1.92 0.2 1.13", "113 In2Ga 0.972 2.15 0.5 0.98", "114 In2Ga 0.978 2.25 0.3 0.65", "115 In2GaZn 0.975 1.92 0.7 0.63", "116 In4 1.009 1.64 0.9 1.15", "117 In2Ga 1.033 1.53 0.5 0.28", "118 In2GaZn 0.999 1.62 0.5 0.84", "119 In2GaZn 0.991 1.71 1.0 1.07", "120 In3Ga 0.990 1.82 0.5 1.14", "122 InZn3 0.972 2.22 0.8 1.17", "123 In2Zn2 0.970 2.22 0.8 0.81", "124 In3Ga 0.988 1.73 0.4 1.34", "125 In2Zn 1.012 1.60 0.2 0.76", "126 In2Ga2 1.005 1.69 0.8 1.31", "127 In2Ga 0.991 1.69 0.2 0.59", "128 In3Zn 1.064 1.42 1.6 0.39", "129 In2Ga 0.989 1.97 0.3 0.81", "130 In2GaZn 1.005 1.64 0.7 0.97", "131 In3 0.993 1.82 0.2 0.97", "132 In2Ga2 0.975 2.11 0.9 0.85", "133 In2Ga 1.019 1.64 0.8 0.72", "134 In4 1.020 1.67 0.9 1.03", "135 In2Ga 1.012 1.57 0.6 0.40", "136 InGaZn 1.026 1.61 0.3 0.18", "137 In3 0.980 2.17 1.0 0.44", "138 Ga2Zn2 0.990 1.84 1.3 0.89", "139 In4 1.004 1.63 0.4 1.05", "140 In2Zn2 0.984 1.86 0.8 0.62", "141 In2Ga 1.002 1.70 0.3 0.00", "143 Ga3 0.974 1.87 1.1 1.26", "144 InGa2 0.980 1.96 1.2 0.81", "145 In2GaZn 0.997 1.69 0.5 1.17", "146 InGaZn 0.991 1.95 0.4 0.82", "147 In3Zn 0.974 2.35 0.7 1.37", "148 In4 0.972 2.22 1.0 0.61", "149 InGaZn 0.972 2.31 1.2 0.62", "150 In2Ga 0.985 1.80 0.7 1.15", "151 InGa2 0.971 2.28 0.2 1.07", "152 In3Ga 1.015 1.54 0.7 1.32", "153 In3Zn 0.977 2.15 1.0 0.86", "154 InGaZn 0.986 1.95 0.5 0.66", "155 In3Ga 0.976 2.07 0.3 1.61", "156 In3Ga 0.974 1.98 0.5 0.75", "157 Ga2Zn 1.010 1.74 0.2 1.47", "158 In3Zn 0.978 2.16 1.2 0.57", "159 In2Zn 0.970 2.59 1.0 0.59", "160 In2Ga 0.982 2.06 0.5 0.92", "161 In2Ga 0.998 1.75 0.3 1.18", "162 InGaZn2 1.022 1.53 1.7 0.32", "163 In2Ga2 1.020 1.58 0.4 0.93", "164 In3Ga 0.990 1.69 0.5 1.48", "165 In2Ga2 0.982 1.80 0.9 1.05", "166 In2GaZn 1.004 1.77 0.7 1.23", "168 InGaZn 1.013 1.79 0.5 1.34", "169 InGa3 0.988 1.80 0.6 1.51", "170 InGaZn2 1.011 1.58 1.1 1.03", "171 InGa2 0.991 1.72 0.5 1.31", "172 InGaZn 1.052 1.51 1.1 0.38", "173 In3Zn 0.999 1.71 0.6 0.76"], "mean_eV": 0.95, "standard_deviation_eV": 0.37, "mean_by_metals_eV": {"In3": "0.70 at 3 sites", "In2Ga": "0.72 at 20 sites", "In2Zn": "0.76 at 3 sites", "In3Zn": "0.79 at 5 sites", "InGaZn": "0.80 at 11 sites", "In2Zn2": "0.89 at 3 sites", "InGa2": "1.06 at 7 sites", "In4": "1.06 at 8 sites", "Ga2Zn": "1.08 at 4 sites", "In3Ga": "1.15 at 10 sites", "In2Ga2": "1.16 at 8 sites", "In2GaZn": "1.18 at 10 sites"}}, "O_on_which_no_minimum_was_kept": {"InGa2": 1, "In3Ga": 1, "Ga2Zn": 1}, "cell's_gap_eV": {"r²SCAN": 1.29, "HSE06": 2.39, "DD-PBE0": 3.25, "HISS": 3.32, "HSE06, relaxed": 2.43}, "lowest_at_charge_+1": [{"site": "O 141 (In2Ga)", "its_metals_in_the_perfect_film_(and_how_many_O_each_has)": "Ga at 1.90 Å (5 O), In at 2.06 Å (6 O), In at 2.20 Å (6 O)", "hydrogen_is": "a hydroxyl", "hydrogen": [{"nearest_O_Å": 1.002, "next_O_Å": 1.7, "between_those_O_Å": 2.69, "nearest_O's_metals": "Ga at 2.10 Å (5 O), In at 2.15 Å (6 O), In at 2.40 Å (6 O)", "Bader_charge_e": 0.62}], "H's_wavenumbers_cm⁻¹": [3011, 1233, 941], "film's_change": {"furthest_move": "O by 0.27 Å"}, "atoms_within_3.5_Å_xyz": "H 0.00 0.00 0.00; O -0.46 0.06 -0.89; O 0.94 -0.32 1.38; In -0.61 -2.04 -1.32; Ga 0.09 1.96 -1.58; O 0.48 2.55 0.11; Zn 1.58 1.58 1.35; Zn -1.18 2.42 1.15; In -2.84 0.39 -0.88; O -2.60 1.10 1.23; In 1.54 -2.38 1.22; O -0.46 -2.99 0.67; Ga 0.23 -0.21 3.09; O 1.49 -2.63 -1.06; O -0.05 1.75 2.73; O 1.63 1.32 -2.48; O -2.69 -1.74 -0.64; O -1.85 2.21 -1.72", "formation_energy_eV": {"r²SCAN": -1.4, "HSE06": -1.24, "DD-PBE0": -0.88, "HISS": -0.9, "HSE06, relaxed": -1.2}}, {"site": "O 141 (In2Ga)", "its_metals_in_the_perfect_film_(and_how_many_O_each_has)": "Ga at 1.90 Å (5 O), In at 2.06 Å (6 O), In at 2.20 Å (6 O)", "hydrogen_is": "a hydroxyl", "hydrogen": [{"nearest_O_Å": 1.003, "next_O_Å": 1.7, "between_those_O_Å": 2.69, "nearest_O's_metals": "Ga at 2.11 Å (5 O), In at 2.14 Å (6 O), In at 2.39 Å (6 O)", "Bader_charge_e": 0.62}], "H's_wavenumbers_cm⁻¹": [2980, 1233, 955], "film's_change": {"furthest_move": "In by 0.57 Å", "move_over_0.5_Å": "1 In", "bonds_broken": "1 In–O", "bonds_made": "1 In–O"}, "atoms_within_3.5_Å_xyz": "H 0.00 0.00 0.00; O -0.47 0.06 -0.89; O 0.95 -0.32 1.37; In -0.62 -2.03 -1.34; Ga 0.09 1.97 -1.58; O 0.48 2.54 0.11; Zn 1.60 1.60 1.37; Zn -1.17 2.41 1.16; In -2.83 0.40 -0.88; In 1.54 -2.37 1.18; O -2.60 1.10 1.23; O -0.47 -2.98 0.64; Ga 0.22 -0.21 3.07; O 1.49 -2.62 -1.10; O -0.03 1.73 2.73; O 1.62 1.30 -2.48; O -2.71 -1.73 -0.65; O -1.85 2.21 -1.73", "formation_energy_eV": {"r²SCAN": -1.37, "HSE06": -1.21, "DD-PBE0": -0.86, "HISS": -0.87, "HSE06, relaxed": -1.18}}, {"site": "O 99 (In2Ga)", "its_metals_in_the_perfect_film_(and_how_many_O_each_has)": "Ga at 1.82 Å (4 O), In at 2.15 Å (6 O), In at 2.36 Å (6 O)", "hydrogen_is": "a hydroxyl", "hydrogen": [{"nearest_O_Å": 0.995, "next_O_Å": 1.76, "between_those_O_Å": 2.71, "nearest_O's_metals": "Ga at 1.86 Å (4 O), In at 2.19 Å (6 O)", "Bader_charge_e": 0.64}], "H's_wavenumbers_cm⁻¹": [3150, 1112, 858], "film's_change": {"furthest_move": "In by 1.10 Å", "move_over_0.5_Å": "2 In and 2 O", "bonds_broken": "3 In–O", "bonds_made": "2 In–O"}, "atoms_within_3.5_Å_xyz": "H 0.00 0.00 0.00; O -0.98 0.01 -0.15; O 1.52 -0.18 0.87; Ga -1.57 0.10 -1.91; In -1.98 1.18 1.42; Zn 1.91 -2.02 0.16; O 0.81 -2.35 -1.45; Ga 2.73 1.26 0.79; O -0.24 0.69 -3.04; In 1.10 0.09 2.94; O 2.09 2.39 -0.48; O -0.64 1.33 3.00; Ga -0.97 -2.84 -1.56", "formation_energy_eV": {"r²SCAN": -1.25, "HSE06": -1.16, "DD-PBE0": -0.81, "HISS": -0.9, "HSE06, relaxed": -1.13}}], "lowest_H⁻_at_charge_−1,_from_162_starts": [{"hydrogen_is": "H on metal", "hydrogen": [{"nearest_O_Å": 2.26, "its_metals": "Ga at 1.53 Å (3 O), In at 2.32 Å (6 O)", "Bader_charge_e": -0.36}], "H's_wavenumbers_cm⁻¹": [2038, 670, 506], "film's_change": {"furthest_move": "O by 1.52 Å", "move_over_0.5_Å": "3 O, 2 In and 1 Ga", "bonds_broken": "2 In–O and 1 Ga–O", "bonds_made": "3 In–O"}, "atoms_within_3.5_Å_xyz": "H 0.00 0.00 0.00; Ga -0.55 -0.18 -1.41; O 0.18 -1.15 1.94; In -1.00 0.64 2.00; O 0.71 0.32 -2.67; O -2.41 1.36 0.55; O -0.99 -1.94 -1.95; O -1.86 0.81 -2.23; O 0.02 2.84 1.35; Ga 0.00 -3.21 -1.00; O 1.79 -2.80 -0.85; O 2.90 -0.66 1.76", "formation_energy_eV": {"r²SCAN": 0.9, "HSE06": 0.79, "DD-PBE0": 0.4, "HISS": 0.29, "HSE06, relaxed": 0.76}, "notes": ["It came from the search at a single site, whose runs are in that one's record.", "The film doesn't go back once this form is undone, but in r²SCAN stays 0.40 eV over where it began, which could hide a gain of its own."]}, {"hydrogen_is": "H on metal", "hydrogen": [{"nearest_O_Å": 2.571, "its_metals": "In at 1.76 Å (4 O), In at 2.23 Å (5 O)", "Bader_charge_e": -0.39}], "H's_wavenumbers_cm⁻¹": [1657, 678, 437], "film's_change": {"furthest_move": "O by 1.10 Å", "move_over_0.5_Å": "3 O and 1 In", "bonds_broken": "2 In–O", "bonds_made": "2 In–O and 1 Ga–O"}, "atoms_within_3.5_Å_xyz": "H 0.00 0.00 0.00; In 1.30 -0.59 1.04; In -2.13 0.59 -0.31; O -1.65 1.07 1.66; O -1.66 -0.92 -1.76; O 2.41 -0.89 -0.98; Ga 2.71 0.98 -0.92; O 2.77 1.06 0.97; O -1.37 2.72 -0.86; O 1.21 0.33 2.96; O 1.18 -2.57 1.67; O 1.74 1.87 -2.14; O -1.87 -2.36 1.53", "formation_energy_eV": {"r²SCAN": 1.16, "HSE06": 1.0, "DD-PBE0": 0.61, "HISS": 0.56, "HSE06, relaxed": 0.98}}, {"hydrogen_is": "H on metal", "hydrogen": [{"nearest_O_Å": 2.356, "its_metals": "In at 1.87 Å (5 O), In at 1.96 Å (4 O)", "Bader_charge_e": -0.41}], "H's_wavenumbers_cm⁻¹": [1426, 885, 600], "film's_change": {"furthest_move": "O by 0.64 Å", "move_over_0.5_Å": "2 O and 1 In", "bonds_broken": "2 In–O", "bonds_made": "1 In–O"}, "atoms_within_3.5_Å_xyz": "H 0.00 0.00 0.00; In -1.45 -1.18 -0.01; In 1.13 1.00 1.25; O -0.56 1.35 -1.85; O -1.16 -0.87 2.10; O 2.33 1.01 -0.44; O 1.78 -0.94 1.95; In -1.44 2.42 -0.34; Zn 2.36 -0.71 -1.42; O -2.78 0.85 0.28; O 1.68 -2.36 -0.63; O -0.47 2.54 1.55; O -1.65 -2.06 -1.89; Ga 0.23 -1.40 3.11; O 1.30 -1.09 -3.06", "formation_energy_eV": {"r²SCAN": 1.21, "HSE06": 1.05, "DD-PBE0": 0.67, "HISS": 0.63, "HSE06, relaxed": 1.02}}], "level_(+1/−1)_with_H⁻_alone_at_−1,_from_the_conduction_edge_eV": {"r²SCAN": 1.15, "HSE06": 1.02, "DD-PBE0": 0.64, "HISS": 0.6, "HSE06, relaxed": 0.98}, "methods_agree_on_its_sign": true, "lowest_hydroxyls_beside_two_trapped_electrons_at_charge_−1,_from_384_starts": [{"hydrogen_is": "a hydroxyl", "hydrogen": [{"nearest_O_Å": 1.007, "next_O_Å": 1.6, "between_those_O_Å": 2.6, "nearest_O's_metals": "Ga at 1.97 Å (5 O), In at 2.22 Å (6 O), In at 2.36 Å (6 O)", "Bader_charge_e": 0.64}], "trapped_electrons": {"of_the_highest_filled_level": "In with 3 O has 26% (and gains 0.81 e), Ga with 4 O has 12% (and gains 0.32 e)", "closest_of_those_metals": "In–Ga at 2.67 Å, against 3.19 in the perfect film"}, "H's_wavenumbers_cm⁻¹": [2882, 1233, 965], "film's_change": {"furthest_move": "O by 1.43 Å", "move_over_0.5_Å": "3 O and 1 Ga", "bonds_broken": "4 In–O and 1 Ga–O", "bonds_made": "1 In–O and 1 Ga–O"}, "atoms_within_3.5_Å_xyz": "H 0.00 0.00 0.00; O -0.88 0.25 -0.43; O 1.33 -0.29 0.84; Ga -2.19 -1.00 0.34; O -1.37 -0.61 2.08; In -0.91 2.46 -0.68; Ga 2.28 1.43 0.75; O 1.28 2.61 -0.36; O 2.70 0.37 -1.12; Ga 2.66 -1.33 -0.23; Ga 1.25 -1.48 2.29; In -1.63 -0.03 -2.65; O -0.32 1.71 -2.67; O 1.69 -2.40 -1.33; O -2.39 -1.66 -1.56; In -1.86 1.33 2.53; O -1.23 2.90 1.33", "formation_energy_eV": {"r²SCAN": 0.36, "HSE06": 0.05, "DD-PBE0": -0.32, "HISS": -0.34, "HSE06, relaxed": 0.0}}, {"hydrogen_is": "a hydroxyl", "hydrogen": [{"nearest_O_Å": 0.992, "next_O_Å": 1.71, "between_those_O_Å": 2.71, "nearest_O's_metals": "In at 2.17 Å (6 O), In at 2.19 Å (6 O), In at 2.34 Å (5 O)", "Bader_charge_e": 0.6}], "trapped_electrons": {"of_the_highest_filled_level": "In with 3 O has 23% (and gains 0.71 e), In with 5 O has 11% (and gains 0.28 e)", "closest_of_those_metals": "In–In at 2.99 Å, against 3.59 in the perfect film"}, "H's_wavenumbers_cm⁻¹": [3144, 1142, 995], "film's_change": {"furthest_move": "O by 1.00 Å", "move_over_0.5_Å": "4 O and 1 In", "bonds_broken": "3 In–O", "bonds_made": "2 In–O"}, "atoms_within_3.5_Å_xyz": "H 0.00 0.00 0.00; O -0.90 0.29 -0.32; O 1.55 -0.46 0.56; In 1.30 -1.57 -1.42; In -2.04 0.51 1.52; Ga 0.92 -1.09 2.18; In -0.65 2.42 -0.73; O -0.32 0.16 2.67; In -1.16 -0.31 -2.56; O 1.43 2.46 -0.79; In 2.68 1.35 0.41; O -1.26 2.51 1.48; O -1.04 -3.25 -0.62", "formation_energy_eV": {"r²SCAN": 0.64, "HSE06": 0.41, "DD-PBE0": 0.05, "HISS": 0.13, "HSE06, relaxed": 0.37}, "notes": ["Here, in r²SCAN, the highest filled level lies over the conduction edge or within 0.3 eV of it, so in a larger cell the band may take its electrons."]}], "that_level_with_the_lower_of_H⁻_and_a_hydroxyl_beside_two_trapped_electrons_eV": {"r²SCAN": 0.88, "HSE06": 0.64, "DD-PBE0": 0.28, "HISS": 0.28, "HSE06, relaxed": 0.6}, "methods_agree_on_that_one's_sign": true, "notes": ["The defect was undone at 43 minima of charge +1, and the film gained under 0.05 eV at each."], "run_times": ["rough r²SCAN relaxations of a search, in our DFT code, 80 runs (174 to 175 atoms): 15 to 65 s each on one H200.", "r²SCAN single points at the search's sites, with the search for lower states, in our DFT code, 5 runs (175 atoms): 25 to 139 s each on one H200.", "r²SCAN relaxation and single point, in our DFT code, 10 runs (174 to 175 atoms): 13 to 23 s each on one H200.", "single points in HSE06, DD-PBE0, HISS, with the search for lower states, in our DFT code, 18 runs (174 to 175 atoms): 38 to 67 s each on one H200.", "HSE06 relaxation and single point, in our DFT code, 10 runs (174 to 175 atoms): 21 to 36 s each on one H200.", "single points in r²SCAN, HSE06, DD-PBE0, HISS, with the search for lower states, in our DFT code (174 atoms): 172 s on one H200.", "single points in HSE06, with the search for lower states, in our DFT code (174 atoms): 41 s on one H200.", "the whole cell's rough r²SCAN force constants, by finite differences, in our DFT code, 15 runs (175 atoms): 137 to 228 s each on one H200.", "r²SCAN saddle search and single point, in our DFT code, 8 runs (175 atoms): 13 to 27 s each on one H200.", "HSE06 saddle search and single point, in our DFT code, 8 runs (175 atoms): 28 to 41 s each on one H200.", "the molecule H₂ in each method, in our DFT code (2 atoms): 179 s on 8 vCPUs (AMD EPYC).", "r²SCAN force constants by finite differences, in our DFT code, 9 runs (175 atoms): 14 to 23 s each on one H200.", "rough r²SCAN relaxations of a search, in our DFT code, 102 runs (174 to 175 atoms): 139 to 3,708 s each on 4 vCPUs (AMD EPYC, Intel Xeon).", "r²SCAN relaxation and single point, in our DFT code, 2 runs (175 atoms): 174 to 177 s each on 8 vCPUs (AMD EPYC).", "single points in HSE06, DD-PBE0, HISS, with the search for lower states, in our DFT code, 2 runs (175 atoms): 47 to 58 s each on one H100.", "HSE06 relaxation and single point, in our DFT code (175 atoms): 36 s on one H100.", "r²SCAN force constants by finite differences, in our DFT code, 2 runs (175 atoms): 354 to 751 s each on 8 vCPUs (AMD EPYC, Intel Xeon).", "HSE06 relaxation and single point, in our DFT code (175 atoms): 1,077 s on 16 vCPUs (AMD EPYC 9755)."]}